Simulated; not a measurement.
{"formula": "Er2Ni2Al", "space_group": "Immm", "property": "optical response and colour of a metal", "method": {"name": "r²SCAN", "program": "our DFT code", "known_error": "In our tests on 21 metals, its reflectance near 633 nm missed the measured one by 4 percentage points in the median, but by 19 to 28 in copper, TiN and AuAl₂, and in an earlier test by 38 in VN."}, "notes": ["The spectrum is that of independent particles, without local fields or spin–orbit coupling. The free electrons' damping isn't calculated, but taken as 0.1 eV. The transitions between bands are smeared by 0.1 eV, and their lifetimes, which would smooth peaks and dips, are left out.", "A reflectance is a flat surface's at normal incidence, and the colour is that of its mirror reflection in daylight. They and ε are means over polarisations. The film is free-standing and has that mean ε, and the sunlight is AM1.5G. The sphere is far smaller than the wavelength, and a value for a range is a mean over photon energy.", "The 4f electrons of Er are held in the core, so every transition from or to them is missing.", "The lowest plasmon is taken as the first energy at which ε₁ rises through zero with an ε₂ under 2, or under 5 if that zero is sharp. The strongest peak of energy loss can lie far higher. Over 8 eV ε₁ often grazes zero, so the plasmon can be many eV wide, and another zero could have counted. Its energy hasn't been tested against measurement.", "The remaining notes are on the crystal's structure and ground state.", "Er is calculated as trivalent, with its 4f electrons held in the core, so their moment and levels are left out. Its PAW file is pslibrary's, regenerated with an added f projector that was set by agreement with VASP."], "values": {"unscreened_plasma_energy_of_free_electrons_eV": 4.1, "least_unscreened_plasma_energy_over_polarisations_eV": 2.8, "polarisation_of_plasmon_and_onset": "along a", "lowest_plasmon_eV": 14.73, "interband_onset_eV": null, "reflectance_percent": {"450 nm": 51, "550 nm": 54, "633 nm": 57, "650 nm": 57}, "permittivity_at_633_nm": {"ε1": -2.4, "ε2": 19}, "interband_ε2": {"0.5 eV": 69, "0.75 eV": 46, "1 eV": 35, "1.25 eV": 28, "1.5 eV": 21, "2 eV": 18, "3 eV": 12, "5 eV": 6.0}, "plasmonic_quality_−ε1/ε2_at_633_nm": 0.13, "colour_CIELAB": {"L*": 79, "a*": 0, "b*": 2, "C*": 2}, "sunlight_absorbed_by_an_opaque_piece_percent": 39, "daylight_through_a_10_nm_film_percent": 26, "width_of_hyperbolic_range_eV": 0.0, "absorption_of_a_small_sphere_in_water_um2_per_um3": {"400 to 700 nm": 19, "700 to 1350 nm": 5.4}, "mean_interband_ε2_from_800_to_2500_nm": 37}, "structure": {"cell": {"a": 4.136, "b": 5.323, "c": 8.169}, "sites": [["Er", "4i", 0, 0, 0.2977], ["Ni", "4g", 0, 0.2668, 0], ["Al", "2b", 0, 0.5, 0.5]], "relaxed_in": "r²SCAN", "starting_structure": "a calculated one from the Materials Project"}, "ground_state": {"method": "r²SCAN", "program": "our DFT code", "energy_above_hull_meV_per_atom": 0, "magnetic_order_without_4f_moments": "none"}, "notes_on_the_results": {"notes": ["The free electrons' plasma energy is 4.10 eV (5.2 along a, 2.8 along b and 3.9 along c). The plasmon is given for light polarised along a, where the crystal conducts best. That polarisation's ε₁ first rises through zero at 6.72 eV, but with an ε₂ of 4.6 that is too damped to count as a plasmon. With such a loss a zero counts only if its width is under a fifth of its energy, and this one's width is more than that energy. The lowest zero that is sharp, or has little loss, is the plasmon at 14.73 eV.", "For light polarised along a, the ε₂ of the transitions between bands is already over 1 at 0.3 eV, the lowest energy that is looked at, so no onset is given. A clear window, in which it stays under 1 just above the plasmon, is looked for only where the plasmon lies under 5 eV.", "At 633 nm, by axis, ε is −6.2 + 11i along a, 0.47 + 29i along b and −1.4 + 16i along c. Depending on the polarisation, it reflects 58% along a, 59% along b and 52% along c, a contrast of 7 points.", "The absorption of a small sphere of it in water has no strong, clear peak between 0.5 and 5 eV, but rises to 85 μm² per μm³ by 5 eV. The sphere's plasmon needs ε₁ near −3.5 and a small ε₂.", "From 1.45 eV to 1.96 eV, ε₁ is negative for one polarisation and positive for another, and that is the widest of several such stretches. But to count as hyperbolic it has to be larger in size than ε₂ in both, and no such range is 0.05 eV wide. Within that stretch it comes nearest at 1.84 eV, where ε is −7.9 + 12i along a, 2.9 + 26i along b and −0.84 + 16i along c."]}, "run_times": {"this_property": ["Our DFT code, r²SCAN single point with independent-particle optics (5 atoms, 768 k-points, 47 empty bands): 9.8 min on 4 vCPUs (AMD EPYC)."]}}